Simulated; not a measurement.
{"material": "amorphous Si₁O₁.₇₁N₀.₁₉ on SiGe₃", "family": "amorphous insulators on silicon, germanium and other cubic channels", "design": {"channel": "SiGe3", "host": "Si", "guest": null, "share": 0.1, "nitrogen": 0.1}, "what": "one periodic stack of amorphous Si₁O₁.₇₁N₀.₁₉ and SiGe₃(001), with two interfaces", "formula": "Ge64N10O97Si72", "method": "A stack is periodic, with two abrupt interfaces on SiGe₃(001), and has no native oxide, interlayer, hydrogen or fixed charge. The insulator has just enough extra anions to take the electrons of the faces' cut bonds. The channel is an unstrained, ordered cell of eight atoms, and not a random alloy. The insulator was melted and quenched between the faces by the learned potential PET-MAD, with every mass set to 25 u, under restraints that keep the channel whole, its back bonds free of anions, the anions apart and the film unpolarised. Then r²SCAN relaxed it for up to about eight steps at one k-point, with the channel's inner planes held, and lined up the two sides by the potentials at their atoms. The insulator's edges are medians over 6 cells of the glass alone, which PET-MAD quenched and r²SCAN relaxed. They are from PBE0 with 1/ε∞ of exact exchange, in one snapshot of PET-MAD's zero-point and 300 K vibrations. The channel's edges are HSE06's at r²SCAN's lattice, with the valence edge raised as spin–orbit coupling raises r²SCAN's. The code is our DFT code, but for the channel's lattice and spin–orbit shift and the glass's ε∞, which are VASP's.", "check_against_measurements": {"summary": "This method failed its check, against internal photoemission from one group on 12 channels and photoemission from seven groups on silicon. Between channels, a change in the insulator's conduction edge over the channel's valence edge was 0.68 eV off (root mean square), where 0.5 was allowed and predicting no change gives 0.70. A change of insulator was 0.69 eV off for electrons, against 0.64, and 0.87 for holes, against 0.92. Without silica, both were about twice as far off as predicting no change. Against internal photoemission, the conduction edges of insulators other than silica lay 0.5 eV too low on silicon, on average, and 0.5 eV too high on germanium. Barriers for holes were 0.7 eV too high on average, and Al₂O₃'s and HfO₂'s on silicon 0.9 to 2.3 eV too high. Nine of the alloy channels weren't compared, SiGe among them. The channel's gap, which the barrier for electrons subtracts, is unchecked, as are the density, the permittivity and the bonds.", "properties": {}}, "caveats": ["The potential feels no long-range field, and it sets where the ions near the interface end up, and so the interface's dipole. Melting eight pairs again in r²SCAN moved their mean barriers by up to 0.7 eV, and the standard errors leave that out.", "A stack has a gap if r²SCAN gives it over 0.3 eV at its one k-point. The others are averaged in, and the mean is unsound if they are the majority.", "By our own rule, a cell is partly crystallised if its cations' strongest Bragg peak is over half a perfect crystal's. Glassy ones have 0.15 to 0.4 of it, and some lie between.", "The hybrid's gaps of these glasses can miss those of real films by about 2 eV either way. Silica's is 9.9 eV against a measured 8.9 (Afanas'ev and Stesmans, 2000)."], "this_stack": {"electron_barrier_ev": null, "hole_barrier_ev": null, "r2scan_gap_at_one_k_point_ev": 0.052}, "mean_of_all_stacks": {"electron_barrier_ev": null, "hole_barrier_ev": null, "percent_with_a_gap": 30.0}, "partly_crystallised": false, "strongest_bragg_peak_of_the_cations": 0.202, "mean_atom_of_the_channel_faces": {"bonds_to_insulator_anions": 1.875, "bonds_to_insulator_cations": 0.062, "bonds_along_the_face": 0.125, "share_with_under_four_bonds": 0.188}, "largest_force_left_ev_angstrom": 0.148, "quench_ps": 13.8, "structure_from_learned_potential": {"lattice_angstrom": [[11.229, 0.0, 0.0], [0.0, 11.229, 0.0], [0.0, 0.0, 33.561]], "sites_fractional": [["Ge", 0.0205, 0.0266, 0.4231], ["Ge", 0.2478, 0.2459, 0.4261], ["Ge", 0.0216, 0.5059, 0.4072], ["Ge", 0.2987, 0.7884, 0.4189], ["Ge", 0.5024, 0.0026, 0.4079], ["Ge", 0.7113, 0.2108, 0.4184], ["Ge", 0.5211, 0.5162, 0.4175], ["Ge", 0.7419, 0.7197, 0.4069], ["Ge", 0.3643, 0.1318, 0.3745], ["Ge", 0.3847, 0.6323, 0.3755], ["Ge", 0.8737, 0.1228, 0.378], ["Ge", 0.8854, 0.6208, 0.3662], ["Si", 0.1491, 0.3718, 0.3737], ["Si", 0.1336, 0.8829, 0.3808], ["Si", 0.6228, 0.3684, 0.3768], ["Si", 0.6347, 0.8763, 0.3724], ["Si", 0.2469, 0.9992, 0.3351], ["Si", 0.2583, 0.5049, 0.3347], ["Si", 0.7563, 0.0009, 0.3342], ["Si", 0.7469, 0.4914, 0.3341], ["Ge", 0.0036, 0.2541, 0.3363], ["Ge", 0.012, 0.7623, 0.3347], ["Ge", 0.4984, 0.2513, 0.3345], ["Ge", 0.5064, 0.7545, 0.333], ["Ge", 0.1264, 0.1236, 0.2928], ["Ge", 0.3736, 0.3764, 0.2928], ["Ge", 0.1264, 0.6236, 0.2928], ["Ge", 0.3736, 0.8764, 0.2928], ["Ge", 0.6264, 0.1236, 0.2928], ["Ge", 0.8736, 0.3764, 0.2928], ["Ge", 0.6264, 0.6236, 0.2928], ["Ge", 0.8736, 0.8764, 0.2928], ["Ge", 0.0014, 0.9986, 0.25], ["Ge", 0.2486, 0.2514, 0.25], ["Ge", 0.0014, 0.4986, 0.25], ["Ge", 0.2486, 0.7514, 0.25], ["Ge", 0.5014, 0.9986, 0.25], ["Ge", 0.7486, 0.2514, 0.25], ["Ge", 0.5014, 0.4986, 0.25], ["Ge", 0.7486, 0.7514, 0.25], ["Ge", 0.3736, 0.1236, 0.2082], ["Ge", 0.3736, 0.6236, 0.2082], ["Ge", 0.8736, 0.1236, 0.2082], ["Ge", 0.8736, 0.6236, 0.2082], ["Si", 0.1264, 0.3764, 0.2082], ["Si", 0.1264, 0.8764, 0.2082], ["Si", 0.6264, 0.3764, 0.2082], ["Si", 0.6264, 0.8764, 0.2082], ["Si", 0.2486, 0.9986, 0.1673], ["Si", 0.2486, 0.4986, 0.1673], ["Si", 0.7486, 0.9986, 0.1673], ["Si", 0.7486, 0.4986, 0.1673], ["Ge", 0.0014, 0.2514, 0.1673], ["Ge", 0.0014, 0.7514, 0.1673], ["Ge", 0.5014, 0.2514, 0.1673], ["Ge", 0.5014, 0.7514, 0.1673], ["Ge", 0.1264, 0.1236, 0.1255], ["Ge", 0.3736, 0.3764, 0.1255], ["Ge", 0.1264, 0.6236, 0.1255], ["Ge", 0.3736, 0.8764, 0.1255], ["Ge", 0.6264, 0.1236, 0.1255], ["Ge", 0.8736, 0.3764, 0.1255], ["Ge", 0.6264, 0.6236, 0.1255], ["Ge", 0.8736, 0.8764, 0.1255], ["Ge", 0.9976, 0.9989, 0.0801], ["Ge", 0.2469, 0.2532, 0.0812], ["Ge", 0.9944, 0.5052, 0.0857], ["Ge", 0.26, 0.741, 0.0842], ["Ge", 0.4946, 0.0084, 0.0806], ["Ge", 0.7546, 0.2433, 0.0815], ["Ge", 0.5125, 0.4886, 0.0802], ["Ge", 0.7378, 0.7674, 0.0827], ["Ge", 0.3638, 0.129, 0.0349], ["Ge", 0.4033, 0.6342, 0.0389], ["Ge", 0.8498, 0.1064, 0.0319], ["Ge", 0.8746, 0.6412, 0.0476], ["Si", 0.1133, 0.3826, 0.0446], ["Si", 0.1445, 0.876, 0.0474], ["Si", 0.6413, 0.3647, 0.0373], ["Si", 0.6365, 0.9094, 0.0381], ["Si", 0.2553, 0.9741, 0.9979], ["Si", 0.198, 0.491, 0.9931], ["Si", 0.6817, 0.0728, 0.9661], ["Si", 0.7625, 0.5168, 0.0072], ["Ge", 0.9728, 0.2673, 0.0024], ["Ge", 0.0368, 0.7346, 0.0096], ["Ge", 0.5205, 0.2295, 0.993], ["Ge", 0.478, 0.8149, 0.001], ["O", 0.1675, 0.3564, 0.7013], ["N", 0.6455, 0.6982, 0.6549], ["O", 0.6148, 0.6699, 0.5794], ["O", 0.7872, 0.1448, 0.6952], ["Si", 0.2422, 0.7745, 0.8371], ["Si", 0.1668, 0.4069, 0.913], ["O", 0.9989, 0.306, 0.6531], ["O", 0.7835, 0.2896, 0.5696], ["O", 0.5168, 0.5286, 0.9283], ["O", 0.1545, 0.1555, 0.6171], ["O", 0.8254, 0.4898, 0.9003], ["N", 0.7052, 0.699, 0.9155], ["Si", 0.4029, 0.4506, 0.9436], ["N", 0.3676, 0.9004, 0.9789], ["O", 0.025, 0.9087, 0.9009], ["O", 0.9579, 0.9887, 0.4698], ["O", 0.091, 0.7101, 0.5162], ["N", 0.5772, 0.4406, 0.7581], ["Si", 0.3016, 0.8284, 0.6146], ["O", 0.7736, 0.2662, 0.4635], ["O", 0.2401, 0.9658, 0.7026], ["Si", 0.4967, 0.9757, 0.7496], ["O", 0.0665, 0.3656, 0.5504], ["O", 0.0678, 0.1906, 0.8126], ["Si", 0.0349, 0.7845, 0.8779], ["O", 0.7768, 0.9037, 0.6447], ["Si", 0.39, 0.4807, 0.5038], ["N", 0.654, 0.5999, 0.4328], ["O", 0.1035, 0.5631, 0.5812], ["O", 0.4043, 0.0838, 0.7415], ["Si", 0.4685, 0.8903, 0.8417], ["Si", 0.6471, 0.1262, 0.7022], ["O", 0.2855, 0.7794, 0.6609], ["O", 0.255, 0.5375, 0.7376], ["Si", 0.2666, 0.0362, 0.8441], ["O", 0.4689, 0.5903, 0.521], ["Si", 0.8996, 0.5663, 0.6793], ["O", 0.9442, 0.5351, 0.6353], ["O", 0.8399, 0.0768, 0.5338], ["O", 0.3667, 0.1916, 0.5876], ["N", 0.9345, 0.2973, 0.949], ["O", 0.5974, 0.0545, 0.6637], ["Si", 0.0907, 0.2604, 0.5187], ["O", 0.1642, 0.0801, 0.8739], ["Si", 0.9648, 0.0209, 0.5176], ["O", 0.2915, 0.1381, 0.8113], ["Si", 0.6042, 0.6288, 0.9447], ["Si", 0.9239, 0.4448, 0.9335], ["O", 0.3211, 0.1561, 0.6695], ["O", 0.9397, 0.1644, 0.8797], ["O", 0.3458, 0.5152, 0.9861], ["Si", 0.0315, 0.9463, 0.9469], ["Si", 0.0697, 0.7855, 0.5578], ["O", 0.2363, 0.2512, 0.5193], ["Si", 0.7677, 0.7873, 0.6734], ["O", 0.6955, 0.464, 0.6203], ["O", 0.4284, 0.6387, 0.7773], ["O", 0.2643, 0.7158, 0.4638], ["O", 0.8909, 0.7098, 0.6762], ["O", 0.648, 0.4608, 0.5452], ["Si", 0.7581, 0.6101, 0.4723], ["O", 0.134, 0.6199, 0.9887], ["O", 0.0797, 0.5748, 0.4506], ["O", 0.9119, 0.3936, 0.4184], ["Si", 0.172, 0.4654, 0.5562], ["Si", 0.8812, 0.3634, 0.4648], ["O", 0.6658, 0.9469, 0.9408], ["O", 0.8688, 0.5023, 0.9744], ["O", 0.8033, 0.8384, 0.7918], ["O", 0.457, 0.8749, 0.7163], ["O", 0.7666, 0.5223, 0.6905], ["O", 0.5816, 0.8647, 0.8715], ["Si", 0.5581, 0.752, 0.6136], ["O", 0.5894, 0.2558, 0.7048], ["O", 0.692, 0.6629, 0.5101], ["O", 0.1566, 0.0007, 0.963], ["O", 0.8329, 0.7202, 0.4516], ["O", 0.0594, 0.1248, 0.5255], ["N", 0.1823, 0.683, 0.8001], ["Si", 0.8726, 0.8849, 0.7514], ["O", 0.3962, 0.9993, 0.8624], ["O", 0.2764, 0.4009, 0.5806], ["Si", 0.0344, 0.7289, 0.7902], ["O", 0.4507, 0.3185, 0.9538], ["O", 0.7656, 0.6478, 0.8432], ["Si", 0.1884, 0.2074, 0.7864], ["Si", 0.6009, 0.5957, 0.5397], ["O", 0.1338, 0.1311, 0.4323], ["Si", 0.667, 0.9866, 0.6283], ["Si", 0.8127, 0.6304, 0.8877], ["Si", 0.8152, 0.1498, 0.5754], ["O", 0.9318, 0.1391, 0.6026], ["O", 0.6511, 0.5938, 0.9882], ["O", 0.2242, 0.3457, 0.7789], ["O", 0.3855, 0.348, 0.7194], ["Si", 0.9187, 0.1262, 0.7134], ["O", 0.541, 0.4756, 0.6787], ["O", 0.604, 0.102, 0.4343], ["O", 0.5823, 0.8916, 0.6068], ["O", 0.2213, 0.9124, 0.8231], ["O", 0.0043, 0.3085, 0.4822], ["O", 0.5292, 0.7585, 0.948], ["O", 0.5012, 0.922, 0.7954], ["Si", 0.3175, 0.8464, 0.7017], ["O", 0.0138, 0.9103, 0.5428], ["O", 0.8329, 0.4899, 0.4824], ["N", 0.2388, 0.5172, 0.5117], ["O", 0.3026, 0.4674, 0.9095], ["O", 0.0041, 0.8176, 0.7529], ["N", 0.3229, 0.9723, 0.6139], ["O", 0.747, 0.1563, 0.9321], ["O", 0.8646, 0.5118, 0.5662], ["Si", 0.0257, 0.3526, 0.6983], ["Si", 0.8911, 0.1692, 0.9247], ["O", 0.1862, 0.1523, 0.7413], ["Si", 0.5548, 0.5749, 0.7701], ["O", 0.4167, 0.7396, 0.6049], ["O", 0.1901, 0.7942, 0.5841], ["O", 0.0047, 0.8015, 0.8313], ["Si", 0.2888, 0.0969, 0.7125], ["O", 0.4098, 0.8946, 0.4342], ["O", 0.0504, 0.4982, 0.9196], ["O", 0.3865, 0.7689, 0.8433], ["Si", 0.5259, 0.3798, 0.7165], ["Si", 0.294, 0.1124, 0.6228], ["O", 0.0043, 0.0866, 0.6763], ["O", 0.1738, 0.7424, 0.8787], ["O", 0.9635, 0.2572, 0.7286], ["O", 0.9386, 0.6933, 0.8955], ["O", 0.7054, 0.0849, 0.5964], ["O", 0.624, 0.0387, 0.7405], ["O", 0.4284, 0.3567, 0.5263], ["O", 0.9586, 0.7256, 0.5825], ["N", 0.1364, 0.315, 0.8785], ["Si", 0.6564, 0.5403, 0.6599], ["Si", 0.0765, 0.1941, 0.862], ["O", 0.1801, 0.3783, 0.9627], ["O", 0.7743, 0.8444, 0.7181], ["O", 0.9196, 0.6352, 0.7863], ["Si", 0.7904, 0.6951, 0.7988], ["Si", 0.0259, 0.1709, 0.637], ["Si", 0.6254, 0.8313, 0.9156], ["Si", 0.3319, 0.2897, 0.5552], ["Si", 0.2601, 0.3953, 0.7351], ["Si", 0.2866, 0.6505, 0.7638], ["O", 0.9069, 0.0243, 0.7474], ["O", 0.4259, 0.4654, 0.4565], ["O", 0.9839, 0.4888, 0.7081], ["O", 0.94, 0.057, 0.951], ["Si", 0.1666, 0.6298, 0.4855], ["O", 0.6658, 0.6613, 0.7763], ["O", 0.2705, 0.7637, 0.7366], ["Si", 0.7507, 0.4279, 0.5773], ["Si", 0.9636, 0.5839, 0.5914], ["O", 0.9852, 0.8293, 0.9706]]}, "structure_after_r2scan": {"lattice_angstrom": [[11.229, 0.0, 0.0], [0.0, 11.229, 0.0], [0.0, 0.0, 33.561]], "sites_fractional": [["Ge", 0.0166, 0.0232, 0.4238], ["Ge", 0.2437, 0.2399, 0.432], ["Ge", 0.0195, 0.5002, 0.4074], ["Ge", 0.2954, 0.7852, 0.4196], ["Ge", 0.4966, 0.0013, 0.4087], ["Ge", 0.7059, 0.2073, 0.4195], ["Ge", 0.5179, 0.513, 0.418], ["Ge", 0.7381, 0.719, 0.4088], ["Ge", 0.3581, 0.1361, 0.3749], ["Ge", 0.3822, 0.6294, 0.3759], ["Ge", 0.8711, 0.1219, 0.3785], ["Ge", 0.8832, 0.6209, 0.3673], ["Si", 0.1509, 0.3651, 0.3746], ["Si", 0.1312, 0.8816, 0.3812], ["Si", 0.62, 0.3663, 0.3772], ["Si", 0.6316, 0.8748, 0.3731], ["Si", 0.247, 0.9991, 0.3357], ["Si", 0.2543, 0.5015, 0.3349], ["Si", 0.7542, 0.9992, 0.3346], ["Si", 0.7463, 0.4907, 0.3349], ["Ge", 0.0032, 0.2537, 0.3369], ["Ge", 0.0104, 0.7606, 0.3347], ["Ge", 0.4971, 0.2489, 0.3345], ["Ge", 0.5044, 0.7524, 0.3335], ["Ge", 0.1264, 0.1236, 0.2928], ["Ge", 0.3736, 0.3764, 0.2928], ["Ge", 0.1264, 0.6236, 0.2928], ["Ge", 0.3736, 0.8764, 0.2928], ["Ge", 0.6264, 0.1236, 0.2928], ["Ge", 0.8736, 0.3764, 0.2928], ["Ge", 0.6264, 0.6236, 0.2928], ["Ge", 0.8736, 0.8764, 0.2928], ["Ge", 0.0014, 0.9986, 0.25], ["Ge", 0.2486, 0.2514, 0.25], ["Ge", 0.0014, 0.4986, 0.25], ["Ge", 0.2486, 0.7514, 0.25], ["Ge", 0.5014, 0.9986, 0.25], ["Ge", 0.7486, 0.2514, 0.25], ["Ge", 0.5014, 0.4986, 0.25], ["Ge", 0.7486, 0.7514, 0.25], ["Ge", 0.3736, 0.1236, 0.2082], ["Ge", 0.3736, 0.6236, 0.2082], ["Ge", 0.8736, 0.1236, 0.2082], ["Ge", 0.8736, 0.6236, 0.2082], ["Si", 0.1264, 0.3764, 0.2082], ["Si", 0.1264, 0.8764, 0.2082], ["Si", 0.6264, 0.3764, 0.2082], ["Si", 0.6264, 0.8764, 0.2082], ["Si", 0.2486, 0.9986, 0.1673], ["Si", 0.2486, 0.4986, 0.1673], ["Si", 0.7486, 0.9986, 0.1673], ["Si", 0.7486, 0.4986, 0.1673], ["Ge", 0.0014, 0.2514, 0.1673], ["Ge", 0.0014, 0.7514, 0.1673], ["Ge", 0.5014, 0.2514, 0.1673], ["Ge", 0.5014, 0.7514, 0.1673], ["Ge", 0.1264, 0.1236, 0.1255], ["Ge", 0.3736, 0.3764, 0.1255], ["Ge", 0.1264, 0.6236, 0.1255], ["Ge", 0.3736, 0.8764, 0.1255], ["Ge", 0.6264, 0.1236, 0.1255], ["Ge", 0.8736, 0.3764, 0.1255], ["Ge", 0.6264, 0.6236, 0.1255], ["Ge", 0.8736, 0.8764, 0.1255], ["Ge", 0.9907, 0.0009, 0.0803], ["Ge", 0.2441, 0.2558, 0.0822], ["Ge", 0.991, 0.5081, 0.0869], ["Ge", 0.2576, 0.7413, 0.084], ["Ge", 0.4906, 0.0097, 0.0816], ["Ge", 0.7529, 0.2433, 0.0807], ["Ge", 0.5079, 0.4922, 0.0807], ["Ge", 0.7335, 0.7688, 0.0848], ["Ge", 0.3594, 0.1317, 0.0357], ["Ge", 0.4045, 0.6393, 0.038], ["Ge", 0.832, 0.0995, 0.0275], ["Ge", 0.8709, 0.6452, 0.0495], ["Si", 0.107, 0.3823, 0.0467], ["Si", 0.1378, 0.8783, 0.049], ["Si", 0.6365, 0.3685, 0.0388], ["Si", 0.6367, 0.9118, 0.0412], ["Si", 0.2477, 0.978, 0.0004], ["Si", 0.1889, 0.4946, 0.9967], ["Si", 0.6814, 0.0901, 0.9637], ["Si", 0.7591, 0.5207, 0.0097], ["Ge", 0.9728, 0.2586, 0.0023], ["Ge", 0.0284, 0.7406, 0.011], ["Ge", 0.5187, 0.2335, 0.9951], ["Ge", 0.4749, 0.8259, 0.0041], ["O", 0.1517, 0.344, 0.702], ["N", 0.6366, 0.6883, 0.6538], ["O", 0.598, 0.6495, 0.5804], ["O", 0.7723, 0.1328, 0.6931], ["Si", 0.2333, 0.7672, 0.8374], ["Si", 0.1636, 0.4143, 0.9156], ["O", 0.9856, 0.293, 0.6525], ["O", 0.7798, 0.2772, 0.5678], ["O", 0.5115, 0.5389, 0.9342], ["O", 0.1413, 0.1417, 0.6167], ["O", 0.8162, 0.4956, 0.9045], ["N", 0.7004, 0.7088, 0.9181], ["Si", 0.3976, 0.46, 0.9482], ["N", 0.3593, 0.9023, 0.9818], ["O", 0.0339, 0.9046, 0.9023], ["O", 0.9476, 0.9822, 0.4694], ["O", 0.0884, 0.7034, 0.516], ["N", 0.5644, 0.4356, 0.7538], ["Si", 0.291, 0.8194, 0.6153], ["O", 0.77, 0.262, 0.4644], ["O", 0.226, 0.9574, 0.7029], ["Si", 0.4837, 0.9704, 0.7497], ["O", 0.0585, 0.3587, 0.5507], ["O", 0.0664, 0.2028, 0.8132], ["Si", 0.0311, 0.7796, 0.8793], ["O", 0.7648, 0.8964, 0.6455], ["Si", 0.3827, 0.4687, 0.5027], ["N", 0.6491, 0.5986, 0.4341], ["O", 0.0987, 0.5562, 0.5807], ["O", 0.3906, 0.0777, 0.7412], ["Si", 0.4578, 0.8883, 0.8423], ["Si", 0.6319, 0.1159, 0.7004], ["O", 0.2724, 0.7714, 0.6614], ["O", 0.2352, 0.5318, 0.7367], ["Si", 0.2548, 0.0317, 0.8449], ["O", 0.463, 0.5772, 0.5197], ["Si", 0.89, 0.5572, 0.678], ["O", 0.9397, 0.5279, 0.6345], ["O", 0.8237, 0.0572, 0.5344], ["O", 0.3547, 0.1802, 0.5877], ["N", 0.9289, 0.2995, 0.9504], ["O", 0.5807, 0.0395, 0.663], ["Si", 0.079, 0.2542, 0.5187], ["O", 0.1565, 0.0861, 0.8744], ["Si", 0.9515, 0.0114, 0.5173], ["O", 0.2831, 0.1287, 0.811], ["Si", 0.6008, 0.6407, 0.9481], ["Si", 0.9183, 0.4484, 0.9359], ["O", 0.3061, 0.1482, 0.6696], ["O", 0.9385, 0.1804, 0.8785], ["O", 0.3382, 0.5221, 0.9916], ["Si", 0.0265, 0.9495, 0.9473], ["Si", 0.0624, 0.7785, 0.557], ["O", 0.2237, 0.2369, 0.5205], ["Si", 0.7566, 0.7773, 0.673], ["O", 0.6934, 0.4515, 0.6185], ["O", 0.4125, 0.6271, 0.7775], ["O", 0.2633, 0.7084, 0.464], ["O", 0.8805, 0.7009, 0.6758], ["O", 0.643, 0.4477, 0.5436], ["Si", 0.7526, 0.6062, 0.4735], ["O", 0.1254, 0.6231, 0.9915], ["O", 0.074, 0.5706, 0.4509], ["O", 0.9055, 0.3912, 0.418], ["Si", 0.1654, 0.4574, 0.5555], ["Si", 0.8763, 0.3605, 0.4643], ["O", 0.659, 0.9587, 0.9421], ["O", 0.8672, 0.5019, 0.9781], ["O", 0.7891, 0.8305, 0.7924], ["O", 0.443, 0.8673, 0.7173], ["O", 0.757, 0.5121, 0.6885], ["O", 0.5705, 0.8678, 0.8733], ["Si", 0.5482, 0.7407, 0.613], ["O", 0.5739, 0.2452, 0.7028], ["O", 0.686, 0.6549, 0.5119], ["O", 0.1462, 0.008, 0.9666], ["O", 0.8276, 0.7172, 0.4538], ["O", 0.036, 0.123, 0.5263], ["N", 0.1704, 0.6766, 0.8008], ["Si", 0.858, 0.8747, 0.7515], ["O", 0.3833, 0.9945, 0.864], ["O", 0.2686, 0.3912, 0.5802], ["Si", 0.0213, 0.722, 0.7918], ["O", 0.4433, 0.3279, 0.9587], ["O", 0.7592, 0.6485, 0.8462], ["Si", 0.1854, 0.204, 0.7857], ["Si", 0.5934, 0.582, 0.5392], ["O", 0.1286, 0.1254, 0.4359], ["Si", 0.6545, 0.9757, 0.6276], ["Si", 0.806, 0.6356, 0.8906], ["Si", 0.8033, 0.1362, 0.5749], ["O", 0.9184, 0.1225, 0.6027], ["O", 0.653, 0.6047, 0.9909], ["O", 0.2306, 0.3382, 0.7774], ["O", 0.3726, 0.3487, 0.714], ["Si", 0.9026, 0.1149, 0.7123], ["O", 0.5325, 0.4644, 0.674], ["O", 0.5983, 0.0993, 0.4354], ["O", 0.5771, 0.8784, 0.6041], ["O", 0.206, 0.9065, 0.8262], ["O", 0.001, 0.3076, 0.4812], ["O", 0.5259, 0.7699, 0.9509], ["O", 0.489, 0.921, 0.7962], ["Si", 0.3044, 0.8387, 0.7021], ["O", 0.0087, 0.9037, 0.5419], ["O", 0.8282, 0.4859, 0.4826], ["N", 0.2329, 0.508, 0.5111], ["O", 0.2974, 0.4802, 0.9146], ["O", 0.9906, 0.8101, 0.7545], ["N", 0.3182, 0.9634, 0.6169], ["O", 0.7425, 0.1665, 0.9276], ["O", 0.8601, 0.5012, 0.5651], ["Si", 0.0104, 0.3411, 0.6977], ["Si", 0.8878, 0.1761, 0.9227], ["O", 0.1731, 0.1439, 0.7418], ["Si", 0.54, 0.5658, 0.7692], ["O", 0.4058, 0.7323, 0.6057], ["O", 0.1805, 0.7893, 0.5846], ["O", 0.9928, 0.7937, 0.8334], ["Si", 0.2744, 0.0887, 0.7124], ["O", 0.404, 0.8934, 0.4348], ["O", 0.0445, 0.5018, 0.9222], ["O", 0.3779, 0.7656, 0.8435], ["Si", 0.5143, 0.3731, 0.7122], ["Si", 0.2816, 0.1039, 0.623], ["O", 0.9917, 0.0743, 0.6762], ["O", 0.1673, 0.7303, 0.8792], ["O", 0.9467, 0.2458, 0.7278], ["O", 0.9318, 0.6969, 0.8998], ["O", 0.691, 0.0793, 0.5972], ["O", 0.6108, 0.0318, 0.7398], ["O", 0.4177, 0.3437, 0.5253], ["O", 0.9507, 0.7166, 0.5809], ["N", 0.1417, 0.3216, 0.8807], ["Si", 0.6493, 0.5297, 0.657], ["Si", 0.0771, 0.2055, 0.8621], ["O", 0.1751, 0.3839, 0.9653], ["O", 0.7606, 0.8297, 0.7186], ["O", 0.9067, 0.6278, 0.7881], ["Si", 0.7774, 0.6877, 0.8005], ["Si", 0.0124, 0.1574, 0.6366], ["Si", 0.619, 0.8407, 0.9173], ["Si", 0.3217, 0.2785, 0.5549], ["Si", 0.2499, 0.3903, 0.7327], ["Si", 0.2713, 0.6421, 0.7635], ["O", 0.8898, 0.0145, 0.7468], ["O", 0.4206, 0.4555, 0.4555], ["O", 0.9705, 0.4777, 0.7074], ["O", 0.9321, 0.0587, 0.9472], ["Si", 0.1637, 0.6232, 0.4852], ["O", 0.6499, 0.6492, 0.781], ["O", 0.2568, 0.7574, 0.7373], ["Si", 0.7468, 0.4156, 0.5754], ["Si", 0.9579, 0.5752, 0.5903], ["O", 0.9747, 0.8377, 0.9728]]}, "definitions": "The barrier for holes is the channel's valence edge less the insulator's, and that for electrons is the insulator's conduction edge less the channel's. By our own rule, the glass's valence edge passes over one filled level for every 20 anions, which in oxides usually puts it 0.2 to 0.7 eV under the highest, and with nitrogen can put it further. Its conduction edge passes over up to as many empty levels that are spread over fewer than ten atoms.", "notes_on_the_results": {"why_null": "Most of this design's stacks have no gap, so charge can cross their interfaces and pin the line-up. The mean barriers are left null, as are those of each stack with no gap."}, "run_times": ["r²SCAN and HSE06 on the channel's crystal in our DFT code (8 atoms): 227 s on 16 vCPUs (AMD EPYC).", "melt, quench and vibrations of the glass with PET-MAD, 6 runs (119 atoms): 1,652 to 2,579 s each on 4 vCPUs (AMD EPYC).", "r²SCAN relaxation of the glass in our DFT code, 6 runs (119 atoms): 101 to 241 s each on 16 vCPUs (AMD EPYC, Intel Xeon).", "levels of the glass in our DFT code, once with HSE06 and twice with dielectric-dependent PBE0, 6 runs (119 atoms): 208 to 285 s each on 16 vCPUs (AMD EPYC).", "melt and quench of the insulator on the channel with PET-MAD, 10 runs (243 atoms): 519 to 1,297 s each on 16 vCPUs (AMD EPYC, Intel Xeon).", "r²SCAN relaxation of the stack in our DFT code, 10 runs (243 atoms): 213 to 541 s each on 16 vCPUs (AMD EPYC, Intel Xeon)."]}